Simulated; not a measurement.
{"formula": "SiC", "crystal": "4H-SiC", "space_group": "P6_3mc", "property": "how much a point defect lowers the lattice thermal conductivity", "of": {"defect": "Ta between the atoms", "charge": 3, "unpaired_electrons": 0, "masses_amu": {"Ta": 180.9}, "1e20_per_cm3_as_percent_of_the_atoms": 0.1}, "series": ["Defects between the atoms in 4H-SiC, at a charge of +3, as scatterers of heat", "Ta between the atoms in 4H-SiC, at each charge, as a scatterer of heat", "Ta between the atoms in different crystals, at a charge of +3, as a scatterer of heat"], "method": {"programs": "VASP 6.6.1 for the forces, phono3py 4.13 for three-phonon scattering and the Boltzmann equation, FourPhonon 1.3 for four-phonon scattering, and our own scripts for the sum over the three lowest branches, isotope scattering (by Tamura's formula), relaxations, force constants and T-matrix", "steps": ["The defect's spin and starting structure were taken from a separate search of ours in VASP, among several structures. By that search's energies in r²SCAN, set against HSE06's band edges, this is its stable charge for Fermi levels from 0.74 to 1.14 eV above the valence-band top, in a gap of 3.14 eV.", "It was relaxed in r²SCAN in supercells of 72 and 256 sites, and from r²SCAN's structure in HSE06 and in PBEsol in 72, each at that method's own lattice constants, in a uniform background charge. Since one k-point can distort a defect in the small supercell, r²SCAN relaxed it there with 3 symmetric ones, and the force that one alone then leaves was taken out of the other two methods' relaxations. Its distances and stretching constants are given for the large supercell in r²SCAN, and for the small one in the other two.", "In each of those, force constants were calculated for the guest and its first neighbours, and for any far-moved or spin-bearing atoms and their neighbours, by moves of ±0.02 Å, with symmetry used for equivalent atoms. In r²SCAN's small supercell that was done for the nearest 14 atoms, out to about the second neighbours, and every method takes the outer ones' part from there. HSE06 and PBEsol take the change from the small supercell to the large one from r²SCAN. Further out, to about 8 Å, the change in the force constants comes from the defect's strain and the pure crystal's third-order constants.", "Each phonon's rate of scattering is the T-matrix's, which holds to all orders for one defect in an endless crystal (after Mingo and others, 2010). It's averaged over the defect's orientations, multiplied by the concentration, and added to the phonon's other rates. A rate that is given for a frequency is a weighted mean over the phonons within about 12% of it, each scaled to it as the fourth power (or within about 20% and as the square, for the pure crystal's). So near a sharp resonance it can be far from the rate at that very frequency. Mass and bonds interfere, so their separate parts don't add up to the whole. A resonance here is a frequency at which one scattering channel's phase shift rises through an odd multiple of π/2, where that channel scatters as strongly as it can. It may be sharp or very broad, and is counted only if the shift goes on by at least 0.1π before it falls back. The shifts are found with the crystal's spectrum smoothed over about 0.2% of its highest frequency, so a resonance that needs a sharper feature of that spectrum, such as a flat band's edge, isn't counted. In 200 tests on coarser grids of frequencies and wavevectors, 96% gave the same result within 3%. In the others the lowest resonance moved by up to 60%, or was found on only one grid.", "The pure crystal was relaxed in each method, at 0 K and with no thermal expansion. HSE06's was relaxed in r²SCAN with the hybrid's change in the forces and stress added, as found in a supercell of 72 atoms.", "Its harmonic force constants come from moving each atom by ±0.02 Å, in r²SCAN in a supercell of 256 atoms. HSE06's and PBEsol's are those, plus the method's own difference from r²SCAN in 72 atoms. Each supercell has one k-point, away from Γ, and a cutoff of 420 eV. The dipoles' long-range part has VASP's Born charges in PBEsol, and the electronic permittivity in r²SCAN from our DFT code. It's multiplied by 1.02 in HSE06 and 0.92 in PBEsol, as fitted to their distant force constants.", "Its third- and fourth-order constants were fitted to the forces in small, randomly shaken supercells, in r²SCAN and in PBEsol. HSE06 has no fit of its own. It takes r²SCAN's, with the third order multiplied by 1.03, the ratio of the two methods' cubic forces in one shaken supercell.", "The conductivity is the lattice's alone, with three-phonon, four-phonon and natural isotope scattering, and is a mean over directions unless one is named. Relaxation times were summed over a mesh of 3,703 wavevectors, except in the three lowest branches, which our own script summed over 6,000 distinct ones that crowd towards Γ. There the three- and four-phonon rates are interpolated, with the three-phonon ones near Γ calculated on meshes two and four times as fine. For longer waves than were calculated, both are taken to fall as the square of the frequency. What the full solution of the Boltzmann equation adds to the relaxation times' result was taken from a mesh of 1,125 wavevectors, and the tunnelling between branches was added."], "known_error": "This method missed our pass mark against measurements at 300 K. For 11 impurities that give few free carriers, r²SCAN's added thermal resistivity is typically off by a factor of 1.6, either way, where the mark was 1.5. The worst three are off by 2.5 to 3, and the conductivity itself typically by 22%. Of 21 pairs of their samples that differ clearly, 15 are in the right order. A twelfth impurity gave no result. No interstitial is in that check. It's much worse for dopants that give free carriers. For five in Si, 3C-SiC and GaN, the measured added resistivity is typically four times r²SCAN's, and can be far more, probably because the carriers' own scattering is left out. So these values aren't those of a crystal with that many free carriers. The change in the force constants is cut off beyond the nearest atoms, in every method alike. Against r²SCAN's own forces for a frozen sound wave, on ten dopants, that put the bonds' part of the scattering off by about 10% in the middle of the acoustic band, and by a typical factor of 1.5 (2.7 at worst) at the lowest frequencies tested, either way. Against published calculations of 12 defects, r²SCAN's added resistivity is within 40% for nine. For three shallow dopants it's about two to four times smaller than theirs, which we haven't explained."}, "results": {"r²SCAN": {"mean_conductivity_at_300_K_without_free_carriers_W_per_m_K": {"pure": 412, "1e17 per cm³": 405, "1e18 per cm³": 363, "1e19 per cm³": 240, "1e20 per cm³": 88.3, "1e21 per cm³": 23.2}, "defects_per_cm3_that_lower_it_by": {"a tenth": 7.8e+17, "half": 1.6e+19}, "with_1e20_defects_per_cm3": {"fall_at_300_K_percent": 79, "added_thermal_resistivity_at_300_K_m_K_per_kW": 8.9, "conductivity_at_300_K_with_part_of_the_scattering_W_per_m_K": {"the change of the bonds alone, as if the guest had no mass": 193}, "other_conductivities_W_per_m_K": {"across c, at 300 K": {"pure": 438, "with_defects": 92.3}, "along c, at 300 K": {"pure": 360, "with_defects": 80.4}, "at 200 K": {"pure": 898, "with_defects": 122}, "at 400 K": {"pure": 260, "with_defects": 73.5}, "at 600 K": {"pure": 150, "with_defects": 57.4}, "with boundaries that limit free paths to 20 nm, at 300 K": {"pure": 32.1, "with_defects": 19.9}, "with boundaries that limit free paths to 100 nm, at 300 K": {"pure": 93.8, "with_defects": 34.6}, "with boundaries that limit free paths to 1000 nm, at 300 K": {"pure": 233, "with_defects": 48.8}}, "below_which_half_of_the_heat_is_carried_by_relaxation_times_at_300_K": {"frequency_THz": {"pure": 5.1}, "free_path_nm": {"pure": 700}}, "mean_scattering_rates_of_phonons_at_300_K_per_ns": {"2 THz": {"by_their_bonds_alone": 0.37, "in_the_pure_crystal": 1.9}, "3 THz": {"by_the_defects": 100, "by_their_bonds_alone": 2.3, "in_the_pure_crystal": 6.6}, "4 THz": {"by_the_defects": 410, "by_their_bonds_alone": 9.8, "in_the_pure_crystal": 6.6}, "6 THz": {"by_the_defects": 170, "by_their_bonds_alone": 130, "in_the_pure_crystal": 22}, "8 THz": {"by_their_bonds_alone": 170, "in_the_pure_crystal": 30}, "12 THz": {"in_the_pure_crystal": 100}}}, "lowest_resonance": {"frequency_THz": 3.5}, "the_guest's_neighbours": [{"to": "1 C", "distance_Å": 1.92, "stretching_constant_eV_per_Å2": 22.0}, {"to": "2 C", "distance_Å": 2.2, "stretching_constant_eV_per_Å2": 10.7}, {"to": "1 Si", "distance_Å": 2.27, "stretching_constant_eV_per_Å2": 19.2}, {"to": "2 C", "distance_Å": 2.33, "stretching_constant_eV_per_Å2": 4.1}, {"to": "2 Si", "distance_Å": 2.43, "stretching_constant_eV_per_Å2": 12.2}, {"to": "2 Si", "distance_Å": 2.5, "stretching_constant_eV_per_Å2": 10.4}], "principal_stiffnesses_against_moving_that_atom_alone_eV_per_Å2": {"Ta": [34.2, 38.1, 42.6]}}, "HSE06": {"mean_conductivity_at_300_K_without_free_carriers_W_per_m_K": {"pure": 454, "1e17 per cm³": 445, "1e18 per cm³": 394, "1e19 per cm³": 254, "1e20 per cm³": 91.4, "1e21 per cm³": 23.9}, "defects_per_cm3_that_lower_it_by": {"a tenth": 6.8e+17, "half": 1.4e+19}, "with_1e20_defects_per_cm3": {"fall_at_300_K_percent": 80, "added_thermal_resistivity_at_300_K_m_K_per_kW": 8.7, "conductivity_at_300_K_with_part_of_the_scattering_W_per_m_K": {"the change of the bonds alone, as if the guest had no mass": 199}, "other_conductivities_W_per_m_K": {"across c, at 300 K": {"pure": 482, "with_defects": 95.3}, "along c, at 300 K": {"pure": 396, "with_defects": 83.4}, "at 200 K": {"pure": 973, "with_defects": 125}, "at 400 K": {"pure": 287, "with_defects": 76.4}, "at 600 K": {"pure": 165, "with_defects": 60.0}, "with boundaries that limit free paths to 20 nm, at 300 K": {"pure": 33.0, "with_defects": 20.4}, "with boundaries that limit free paths to 100 nm, at 300 K": {"pure": 98.2, "with_defects": 35.5}, "with boundaries that limit free paths to 1000 nm, at 300 K": {"pure": 251, "with_defects": 50.0}}, "below_which_half_of_the_heat_is_carried_by_relaxation_times_at_300_K": {"frequency_THz": {"pure": 5.1}, "free_path_nm": {"pure": 820}}, "mean_scattering_rates_of_phonons_at_300_K_per_ns": {"2 THz": {"in_the_pure_crystal": 1.8}, "3 THz": {"in_the_pure_crystal": 6.0}, "4 THz": {"in_the_pure_crystal": 5.9}, "6 THz": {"in_the_pure_crystal": 20}, "8 THz": {"in_the_pure_crystal": 30}, "12 THz": {"in_the_pure_crystal": 91}}}, "lowest_resonance": {"frequency_THz": 3.5}, "the_guest's_neighbours": [{"to": "1 C", "distance_Å": 1.92, "stretching_constant_eV_per_Å2": 22.3}, {"to": "2 C", "distance_Å": 2.18, "stretching_constant_eV_per_Å2": 11.7}, {"to": "1 Si", "distance_Å": 2.25, "stretching_constant_eV_per_Å2": 19.9}, {"to": "2 C", "distance_Å": 2.31, "stretching_constant_eV_per_Å2": 4.5}, {"to": "2 Si", "distance_Å": 2.41, "stretching_constant_eV_per_Å2": 13.3}, {"to": "2 Si", "distance_Å": 2.48, "stretching_constant_eV_per_Å2": 11.2}], "principal_stiffnesses_against_moving_that_atom_alone_eV_per_Å2": {"Ta": [36.2, 40.4, 43.9]}}, "PBEsol": {"mean_conductivity_at_300_K_without_free_carriers_W_per_m_K": {"pure": 415, "1e17 per cm³": 406, "1e18 per cm³": 358, "1e19 per cm³": 231, "1e20 per cm³": 85.3, "1e21 per cm³": 22.5}, "defects_per_cm3_that_lower_it_by": {"a tenth": 6.5e+17, "half": 1.4e+19}, "with_1e20_defects_per_cm3": {"fall_at_300_K_percent": 79, "added_thermal_resistivity_at_300_K_m_K_per_kW": 9.3, "conductivity_at_300_K_with_part_of_the_scattering_W_per_m_K": {"the change of the bonds alone, as if the guest had no mass": 185}, "other_conductivities_W_per_m_K": {"across c, at 300 K": {"pure": 440, "with_defects": 88.9}, "along c, at 300 K": {"pure": 363, "with_defects": 78.1}, "at 200 K": {"pure": 888, "with_defects": 116}, "at 400 K": {"pure": 262, "with_defects": 71.0}, "at 600 K": {"pure": 151, "with_defects": 55.3}, "with boundaries that limit free paths to 20 nm, at 300 K": {"pure": 31.6, "with_defects": 19.6}, "with boundaries that limit free paths to 100 nm, at 300 K": {"pure": 92.0, "with_defects": 33.8}, "with boundaries that limit free paths to 1000 nm, at 300 K": {"pure": 230, "with_defects": 47.2}}, "below_which_half_of_the_heat_is_carried_by_relaxation_times_at_300_K": {"frequency_THz": {"pure": 4.9}, "free_path_nm": {"pure": 850}}, "mean_scattering_rates_of_phonons_at_300_K_per_ns": {"2 THz": {"by_the_defects": 6.5, "by_their_bonds_alone": 0.45, "in_the_pure_crystal": 2.2}, "3 THz": {"by_their_bonds_alone": 2.9, "in_the_pure_crystal": 6.0}, "4 THz": {"by_the_defects": 410, "by_their_bonds_alone": 13, "in_the_pure_crystal": 5.8}, "6 THz": {"in_the_pure_crystal": 23}, "8 THz": {"by_their_bonds_alone": 170, "in_the_pure_crystal": 35}, "12 THz": {"in_the_pure_crystal": 100}}}, "lowest_resonance": {"frequency_THz": 3.4}, "the_guest's_neighbours": [{"to": "1 C", "distance_Å": 1.93, "stretching_constant_eV_per_Å2": 21.2}, {"to": "2 C", "distance_Å": 2.18, "stretching_constant_eV_per_Å2": 10.8}, {"to": "1 Si", "distance_Å": 2.29, "stretching_constant_eV_per_Å2": 16.2}, {"to": "2 C", "distance_Å": 2.31, "stretching_constant_eV_per_Å2": 4.2}, {"to": "2 Si", "distance_Å": 2.41, "stretching_constant_eV_per_Å2": 12.7}, {"to": "2 Si", "distance_Å": 2.49, "stretching_constant_eV_per_Å2": 10.5}], "principal_stiffnesses_against_moving_that_atom_alone_eV_per_Å2": {"Ta": [33.1, 35.5, 42.1]}}}, "structure": {"host": {"cell_in_Å": {"r²SCAN": {"a": 3.076, "c": 10.071}, "HSE06": {"a": 3.069, "c": 10.048}, "PBEsol": {"a": 3.079, "c": 10.08}}, "sites_in_r²SCAN": [["Si", "2a", 0.0, 0.0, 0.0], ["Si", "2b", 0.3333, 0.6667, 0.25], ["C", "2a", 0.0, 0.0, 0.1874], ["C", "2b", 0.3333, 0.6667, 0.4381]], "starting_structure": "a calculated one from the Alexandria database"}, "the_guest's_place_in_r²SCAN_as_fractions_of_the_cell": [0.795, 0.397, 0.346], "nearby_atoms_in_r²SCAN_in_Å_from_the_guest_with_x_along_a_and_y_in_the_plane_of_a_and_b": [["Ta", 0.0, 0.0, 0.0], ["C", 1.28, 0.74, 1.24], ["C", -1.85, 0.71, 0.94], ["C", -0.31, -1.96, 0.94], ["Si", 1.38, 0.8, -1.61], ["C", 1.21, -1.1, -1.66], ["C", -0.35, 1.6, -1.66], ["Si", -2.02, 0.77, -1.11], ["Si", -0.34, -2.13, -1.11], ["Si", 1.35, -1.18, 1.75], ["Si", -0.34, 1.76, 1.75], ["C", -1.85, -1.07, -1.61], ["Si", -1.91, -1.1, 1.64]]}, "notes": {"on all the methods": ["These values are for this defect alone, spread at random, with no clusters or precipitates. The higher concentrations may be far more than the crystal can dissolve.", "A charged defect comes with free carriers or with other defects that balance its charge, and their own scattering is left out, as is any heat that carriers conduct. For a shallow dopant, the free carriers can scatter more than the dopant does.", "The charge's pull on the ions is included only within the supercell. In 16 tests in r²SCAN, carrying it on to 11 Å by Coulomb's law typically raised the added resistivity by about 10% (from −4 to +21%), so it's probably a little low here, unless other charges screen that pull. The rates at the lowest frequencies typically rose by half, and at most nearly threefold, while some others fell. In 56 more tests it moved the lowest resonance by over 10% in about a tenth, and at most by a factor of two.", "Spin–orbit coupling is left out.", "In r²SCAN, the added resistivity at 1e20 per cm³ changes by 5.4% without the finest mesh of wavevectors, by relaxation times, and by under 0.1% if the second neighbours' own force constants come from the strain alone.", "In the small supercell, one k-point leaves a force of up to 0.44 eV/Å in r²SCAN on the structure that was relaxed with several. So the defect feels its periodic images strongly there, and the other methods' differences from r²SCAN are less sure.", "The pure crystal's own force constants and scattering rates were calculated once beforehand, in 392 core-hours, which the runs below leave out.", "VASP prints its BRMIX warning once in a charged cell's first, rough run, since that starts from neutral atoms' density. That one is harmless."]}, "run_times": ["r²SCAN relaxation in VASP, 2 runs (73 to 257 atoms): 595 to 1,271 s each on 32 vCPUs (AMD EPYC).", "r²SCAN relaxation in VASP (73 atoms): 54 s on 16 vCPUs (AMD EPYC).", "r²SCAN force constants in VASP (73 atoms): 2,557 s on 16 vCPUs (Intel Xeon).", "the change in the force constants, and the supercell's stability, 4 runs: 1 to 3 s each on 4 vCPUs (AMD EPYC).", "r²SCAN force constants in VASP, 8 runs (257 atoms): 1,267 to 2,223 s each on 32 vCPUs (AMD EPYC, Intel Xeon).", "the T-matrix, and the Boltzmann equation in phono3py, 3 runs: 286 to 350 s each on 16 vCPUs (AMD EPYC).", "the scattering's phase shifts, for any resonances, 3 runs: 64 to 71 s each on 16 vCPUs (AMD EPYC).", "HSE06 relaxation in VASP (73 atoms): 256 s on 16 vCPUs (AMD EPYC).", "HSE06 force constants in VASP, 2 runs (73 atoms): 1,424 to 2,779 s each on 16 vCPUs (AMD EPYC, Intel Xeon).", "PBEsol relaxation in VASP (73 atoms): 139 s on 16 vCPUs (AMD EPYC).", "PBEsol force constants in VASP (73 atoms): 742 s on 16 vCPUs (AMD EPYC)."]}